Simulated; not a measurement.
{"formula": "CaAuGa", "space_group": "P-6m2", "property": "Bader charges", "method": {"name": "r²SCAN, with Bader's analysis of the density", "program": "our DFT code", "known_error": "In our tests on over 100 crystals, our DFT code's and VASP's mean charges of an element differed by 0.01 e in the median, and by about 0.3 e at most, in perchlorates, where our DFT code's match a calculation with all the electrons."}, "notes": ["A Bader charge is not an oxidation state: in a salt it's usually smaller, and in an alloy it also counts how the atoms share the space.", "Our own script averages the atoms' charges, and gives any maximum of the density on a bond between two like atoms of a non-metal or metalloid to those atoms.", "Electrons between the atoms, as in an electride, count as an atom's unless the density has a maximum there.", "The values leave out spin–orbit coupling."], "caution": "The crystal's structure or ground state is in some doubt; see the notes after the results.", "structure": {"cell": {"a": 4.509, "c": 3.72}, "sites": [["Ca", "1a", 0, 0, 0], ["Au", "1d", "1/3", "2/3", 0.5], ["Ga", "1f", "2/3", "1/3", 0.5]], "relaxed_in": "r²SCAN", "starting_structure": "a calculated one from the Alexandria database"}, "values": {"mean_charges_e": {"Ca": 1.42, "Au": -1.26, "Ga": -0.16}, "mean_basin_volumes_Å3": {"Ca": 13.7, "Au": 29.9, "Ga": 21.9}}, "ground_state": {"method": "r²SCAN", "program": "our DFT code", "energy_above_hull_meV_per_atom": 30, "magnetic_order": "none"}, "notes_on_the_results": {"notes": ["The remaining notes are on the crystal's structure and ground state.", "The crystal lies 30 meV per atom above another structure of this formula, one built by analogy with a form of AcAuGa, in space group Imm2.", "Another structure of this formula, a measured one (COD 1510615) in space group Pnma, lies 23 meV per atom below the crystal."]}, "run_times": {"this_property": ["Our DFT code, r²SCAN single point with Bader charges (3 atoms, 4,050 k-points): 30 s on 4 vCPUs (Intel Xeon)."]}}